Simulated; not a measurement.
{"defect": "a regular O atom, as a place where a carrier may trap itself", "place": "5.8 Å into the amorphous InGa₃Zn₂O₈ from interface 1, amorphous InGa₃Zn₂O₈ under amorphous Al₂O₃", "stack": "amorphous Al₂O₃ on amorphous InGa₃Zn₂O₈", "series": ["regular sites of one stack as traps, in a stack of amorphous Al₂O₃ on amorphous InGa₃Zn₂O₈"], "model": "The clean cell has 270 atoms and is 11.0 × 11.0 Å in the plane. It repeats 14 Å of amorphous InGa₃Zn₂O₈ and 11 Å of amorphous Al₂O₃, with no vacuum. The periodic stack has 14 Å of amorphous InGa₃Zn₂O₈ and 11 Å of amorphous Al₂O₃, with two abrupt interfaces and no hydrogen. Both glasses were melted and quenched together, with walls to keep their cations from mixing, on the learned potential NEP89, and then annealed on the learned potential PET-MAD, while a restraint kept the layers from polarising along the normal. This one was chosen from 8 that r²SCAN relaxed, by their energies, gaps, built-in fields and odd coordinations. It was quenched as InGaZnO₄, and Ga then replaced half of the In, evenly in depth and on the sites with fewer neighbours. r²SCAN aged it by keeping whichever of 1022 local disturbances lowered it, and relaxed its atoms and its period at a fixed area. The glass rearranged on that replacement, with atoms moving by up to 2.2 Å, so a site may have other neighbours than in the InGaZnO₄ stack. It is one model of many possible local structures.", "method": "Plane-wave PAW DFT in our DFT code, with waves that fade out about a cutoff of 510 eV and end at 561, the one k-point (¼, ¼, ¼) and 0.01 eV of Gaussian smearing. The meta-GGA r²SCAN and the screened hybrid HSE06 each relaxed all the atoms, at a fixed lattice. The learned potential PET-MAD, which knows no charge, relaxed 42 starts near this site and proposed 9 forms. Rough neutral single points, and then the relaxed states' orbitals, suggested which charges could be stable with the Fermi level between about 0.0 and 3.1 eV on HSE06's scale below. No charge past ±4 was tried, nor past ±2 in a cell that differs from the clean one only by an O atom or an added H. r²SCAN relaxed the likeliest forms, and some that were built by rule, with the charge +2, +1 or 0. In each charge that it held, it also relaxed any new form among the lowest two that another learned potential found from those forms and 32 or more distortions. That search had two rounds, whose starts and forms are counted together, repeats included. The second had more and other distortions, and handed up to twice as many forms to r²SCAN. HSE06 relaxed the lowest of them and further starts, with the charge +1 or 0. Each charge's lowest state was then solved again, in every functional, with a free spin and a search for lower electronic states. A charge counts only if it stays at the defect. Its periodic images are removed by this study's own solution of Komsa and Pasquarello's model, with a Gaussian charge and a fitted dipole between layers of calculated permittivity, lined up at the far atoms. As a check, HSE06 relaxed each state again in a cell of twice the area, without that search. A layer's band edges are calculated apart, in the same functional on a k-mesh, and lined up by the potential at its inner atoms. They are the bulk material's, and lack a thin layer's confinement, though a monolayer's are those of the lone sheet. A crystal's have r²SCAN's shift from spin–orbit coupling, which nothing else has, and a glass's lie in the tails of its bands. No energy has vibrations or temperature.", "known_errors": "Against 10 measured levels of dangling bonds at Si and SiC under SiO₂, HSE06 was 0.58 eV off on average (28% of the gap). That failed our check, as it did no better between like cases than predicting no change. On Si its +1/0 levels were on average 0.31 eV too low (28%), and its 0/−1 levels 0.13 eV too high (12%). On SiC those of a C adatom over a second-layer C, which may not be the measured centre, were 2.01 eV too high (62%). Against 46 measured levels of main-group defects in bulk crystals, placed in the middle of such stacks' channels, HSE06 gave a value for 43, and was 0.13 eV off on average (7% of the gap). That missed our marks, but beat predicting no change between like cases. Against 24 measured levels of transition metals placed likewise, HSE06 was 0.18 eV off on average (13% of the gap). That passed our check. Against 9 measured levels in insulators, which are less surely assigned, HSE06 gave a value for 7, and was 0.54 eV off on average (8% of the insulator's calculated gap), mostly too low. That missed our marks, but beat predicting no change between like cases. Against 36 measured valence offsets at insulators, HSE06 was 0.73 eV off on average (36% of their size), mostly too low. That missed our marks, but beat predicting no change between like cases. HSE06's isotropic hyperfine couplings were a median of 22% from 9 measured ones. That missed our marks, but beat predicting no change between like cases. A 4×4 k-mesh moved r²SCAN's formation energies of seven defects by up to 0.03 eV (about 1%) in a stack on Si that is 12 Å wide, and a Si vacancy's by 0.18 eV (about 5%) in one of 11 Å. The search for forms had one round unless the method says two, and it can miss a lower one, above all in a glass. After one round, a harder search put some charge over 0.1 eV lower in r²SCAN in 18 of 70 random defects, by 0.55 eV on average (19% of those formation energies) and up to 1.3. After two, a third round did so in 8 of 50 others, by 0.47 eV on average (23% of those formation energies) and up to 1.0. A state with fewer than two unpaired electrons had our DFT code's light search for lower electronic states, and its standard one lowered none of 180 such states. In 139 defects, VASP's r²SCAN levels on the same structures differed by 0.02 eV on average (0.8% of the first layer's HSE06 gap).", "notes": ["The clean stack has this site as it stands, so the formation energies are only those of charging or reshaping it.", "None of the other charges that were tried gave HSE06 a deep level in that range. This cell can't show a shallow level.", "In HSE06 the valence band of amorphous Al₂O₃ reaches into the gap of amorphous InGa₃Zn₂O₈, to 0.23 eV, so a level or a Fermi level under that lies in that band."], "conventions": "Edges, levels and orbitals count from each functional's own valence edge of amorphous InGa₃Zn₂O₈, where that layer comes nearest to the defect. A formation energy has the Fermi level there. Atoms keep their numbers in the clean stack. The near atoms' places count from the defect's centre, with z across the layers. Each is at its periodic image nearest that, so a bond may cross the cell's edge. An IAO charge is an atom's charge in our DFT code's intrinsic atomic orbitals.", "the_site_in_the_clean_stack_in_HSE06": {"atoms": [{"atom": "O261", "bonds_angstrom": ["Ga 1.883", "In 2.158", "In 2.198"], "bond_angles_degrees": [97.4, 113.9, 148.6], "iao_charge": -0.82}]}, "band_edges_eV": {"HSE06": {"amorphous InGa₃Zn₂O₈": {"valence": 0.0, "conduction": 2.86}, "amorphous Al₂O₃": {"valence": 0.23, "conduction": 5.66}}, "HISS": {"amorphous InGa₃Zn₂O₈": {"valence": 0.0, "conduction": 3.81}, "amorphous Al₂O₃": {"valence": 0.17, "conduction": 6.68}}, "TASK": {"amorphous InGa₃Zn₂O₈": {"valence": 0.0, "conduction": 2.71}, "amorphous Al₂O₃": {"valence": 0.12, "conduction": 6.24}}, "r²SCAN": {"amorphous InGa₃Zn₂O₈": {"valence": 0.0, "conduction": 1.71}, "amorphous Al₂O₃": {"valence": 0.16, "conduction": 4.53}}}, "lowest held charges as the Fermi level rises through the gap of amorphous InGa₃Zn₂O₈": {"HSE06": ["0"], "HISS": ["0"], "TASK": ["0"], "r²SCAN": ["0"]}, "charge_states": [{"charge": "0", "formation_energy_eV": {"HSE06": 0.0, "HISS": 0.0, "r²SCAN": 0.0}, "in_HSE06": {"net_spin_moment_mu_B": 0, "atoms": [{"atom": "O261", "bonds_angstrom": {"Ga39": 1.883, "In36": 2.157, "In21": 2.198}, "bond_angles_degrees": [97.5, 113.8, 148.6], "iao_charge": -0.82, "iao_charge_in_the_clean_stack": -0.82}], "largest_move_of_a_host_atom_angstrom": {"within 5 Å": 0.0, "beyond": 0.01}, "included_correction_for_periodic_images_eV": 0.0, "near_atoms_angstrom": {"O261": [0.0, 0.0, 0.0], "Ga39": [0.73, -0.31, 1.71], "In36": [-0.82, 1.96, 0.4], "In21": [0.25, -1.69, -1.39], "O70": [-0.64, 0.76, 2.47], "Ga29": [-2.56, -0.44, -0.72], "O72": [1.25, -2.42, 0.38], "O110": [-1.77, -2.08, -0.87], "O245": [-2.74, 0.91, 0.6], "O218": [2.4, 0.62, 1.61], "O242": [-0.12, 2.59, -1.6], "O64": [-2.23, 0.9, -1.99], "Ga37": [-0.56, 1.26, -2.89], "O68": [2.72, -0.96, -1.4], "O203": [-0.25, -0.59, -3.14], "O206": [0.79, 2.96, 1.44], "O102": [0.93, -1.78, 2.9]}}, "change of HSE06's formation energy in a cell of twice the area, eV": 0.0}], "charges_tried_and_not_held": {"HSE06": {"+1": "the charge or a change of bonds went elsewhere in the stack"}, "r²SCAN": {"+2": "a hole lay in the stack's own filled states, wholly or in part", "+1": "the charge or a change of bonds went elsewhere in the stack"}}, "run_times": ["r²SCAN relaxation in our DFT code, 8 runs (270 atoms): 85 to 2,116 s each on 16 vCPUs (AMD EPYC, AMD EPYC 9755, Intel Xeon).", "search of the defect's forms with the learned potential PET-MAD, 2 runs (270 atoms): 155 to 228 s each on 16 vCPUs (Intel Xeon).", "r²SCAN single point with a search for lower states in our DFT code, 2 runs (270 atoms): 137 to 197 s each on 16 vCPUs (AMD EPYC).", "r²SCAN rough single points on the proposed forms in our DFT code, 3 runs (270 atoms): 31 to 134 s each on 16 vCPUs (AMD EPYC, Intel Xeon).", "relaxations with a learned potential, and not DFT, 2 runs (270 atoms): 7 to 8 s each on one shared H100.", "r²SCAN relaxation in our DFT code (270 atoms): 14 s on one H100.", "HSE06 relaxation in our DFT code, 2 runs (270 to 540 atoms): 25 to 29 s each on one H200.", "HSE06 single point with a search for lower states in our DFT code (270 atoms): 588 s on 32 vCPUs (AMD EPYC).", "HSE06 relaxation in our DFT code, 3 runs (270 to 540 atoms): 17 to 113 s each on one H100.", "HSE06 single point with a search for lower states in our DFT code (270 atoms): 38 s on one H100.", "HISS single point with a search for lower states in our DFT code (270 atoms): 52 s on one H100.", "HISS single point with a search for lower states in our DFT code (270 atoms): 559 s on 32 vCPUs (AMD EPYC).", "TASK single point with a search for lower states in our DFT code (270 atoms): 12 s on one H100.", "TASK single point with a search for lower states in our DFT code (270 atoms): 145 s on 16 vCPUs (AMD EPYC)."]}